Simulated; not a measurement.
{"formula": "CsYP2Se5S2", "space_group": "C2", "property": "electric field gradients and quadrupole couplings", "method": {"name": "r²SCAN+rVV10", "program": "dft", "known_error": "In our tests on 74 crystals, 83 quadrupole couplings of various elements lay typically 10% from the measured ones, and within 25% four times in five, though small ones can be far off."}, "notes": ["The gradients are for atoms at rest. Vzz is the tensor's principal value of largest size. A coupling is the size of eQVzz/h, for the isotope's tabulated quadrupole moment Q (Stone, IAEA, INDC(NDS)-0833, 2021). A site's number counts its element's sites in the structure's order.", "The remaining notes are on the crystal's structure and ground state.", "The gap in r²SCAN+rVV10 is typically 20 to 30% too narrow, by our tests."], "caution": "The crystal's structure or ground state is in some doubt; see the notes after the results.", "values": {"sites": {"Cs": {"Vzz_1e21_V_per_m2": -4.23, "asymmetry": 0.56, "isotope": "133Cs", "quadrupole_coupling_size_MHz": 0.351, "highest_NQR_line_MHz": 0.073}, "Y": {"Vzz_1e21_V_per_m2": 2.14, "asymmetry": 0.03}, "P": {"Vzz_1e21_V_per_m2": 2.57, "asymmetry": 0.22}, "Se1": {"Vzz_1e21_V_per_m2": -50.6, "asymmetry": 0.4}, "Se2": {"Vzz_1e21_V_per_m2": 47.8, "asymmetry": 0.08}, "Se3": {"Vzz_1e21_V_per_m2": 45.0, "asymmetry": 0.05}, "S": {"Vzz_1e21_V_per_m2": 18.5, "asymmetry": 0.12, "Vzz_axis": "towards a neighbouring P", "isotope": "33S", "quadrupole_coupling_size_MHz": 31.0, "highest_NQR_line_MHz": 15.5}}}, "structure": {"cell": {"a": 9.239, "b": 10.48, "c": 6.805, "beta": 97.09}, "sites": [["Cs", "2a", 0, 0, 0], ["Y", "2b", 0, 0.6429, 0.5], ["P", "4c", 0.1919, 0.2874, 0.6022], ["Se", "2b", 0, 0.1523, 0.5], ["Se", "4c", 0.1166, 0.4474, 0.7667], ["Se", "4c", 0.1752, 0.6652, 0.1855], ["S", "4c", 0.2035, 0.8242, 0.6348]], "relaxed_in": "r²SCAN+rVV10", "starting_structure": "a calculated one from the Open Quantum Materials Database"}, "ground_state": {"method": "r²SCAN+rVV10", "program": "dft", "energy_above_hull_meV_per_atom": 38, "magnetic_order": "none"}, "notes_on_the_results": {"notes": ["Among the atoms of S, Vzz lies along 2 different directions.", "By Löwdin's projections, S's p orbital along the axis of Vzz holds 1.17 electrons, and the two across it 1.71 each on average. These counts move charge from anions to cations, so they compare only between sites with like neighbours, and to about 0.03 electron. In our tests such counts followed large changes of a gradient, but not always those of about 10%.", "The remaining notes are on the crystal's structure and ground state.", "The crystal's relaxation moved far from the starting structure."]}, "run_times": {"this_property": ["r²SCAN+rVV10 single point with electric field gradients (11 atoms, 120 k-points): 14 s on 16 vCPUs (Intel Xeon).", "r²SCAN+rVV10 single point (11 atoms, 120 k-points): 26 s on 16 vCPUs (Intel Xeon).", "Together these used 11 vCPU-minutes."]}}